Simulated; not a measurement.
{"formula": "KNaS", "space_group": "Pnma", "property": "point defect", "of": {"defect": "interstitial H"}, "method": {"name": "DD-RSH-CAM supercell at one k-point, with the atoms held where r²SCAN left them after a search in PBEsol, and corrected for its size", "program": "VASP 6.6.1, with our DFT code for the band gap and the permittivities, and pydefect 0.10.1 for the correction"}, "notes": ["Charges from +1 to −1 were calculated, in a supercell of 48 atoms whose images lie 11.4 Å apart. There, at one mean-value k-point, away from Γ, VASP relaxed ten defect structures with PBEsol, and then, with r²SCAN, the best at each charge that the defect held. A relaxation stops, often at its first step in the second functional, once it is predicted to gain under 4 meV more in the first or 8 meV in the second, and that gain is counted. One that runs out of steps may have up to 50 meV left. The size correction (after Kumagai and Oba) uses a static permittivity of 7.4 to 8.1 by axis.", "VASP then ran DD-RSH-CAM on four of the defect's structures and on the perfect cell, with the atoms held. Those are the states that were stable in r²SCAN or might become so, and the hybrid hasn't tested any other charge. The valence-band top is the perfect cell's highest level, moved by r²SCAN's step from its k-point to the true top, and the gap of 4.9 eV is DD-RSH-CAM's by our DFT code. DD-RSH-CAM's share of exact exchange falls from 100% at short range to 30% at long range, which is the inverse of the crystal's electronic permittivity, and is half way between at 0.4 Å.", "Only its likeliest places were calculated, so a lower one may have been missed. Only the nearest neighbours are listed, so longer bonds may be left out.", "The remaining notes are on the crystal's structure and ground state.", "The gap in r²SCAN is typically 20 to 30% too narrow, by our tests."], "structure": {"cell": {"a": 7.783, "b": 4.632, "c": 8.297}, "sites": [["K", "4c", 0.0121, 0.25, 0.1845], ["Na", "4c", 0.146, 0.25, 0.5757], ["S", "4c", 0.282, 0.25, 0.8953]], "relaxed_in": "r²SCAN", "starting_structure": "a calculated one from the Materials Project"}, "values": {"host_band_gap_eV": 4.89, "stable_charges": [1, -1], "transition_levels": [{"charges": "+1/-1", "above_valence_band_eV": 3.39, "below_conduction_band_eV": 1.5}]}, "ground_state": {"method": "r²SCAN", "program": "our DFT code", "energy_above_hull_meV_per_atom": 0, "magnetic_order": "none"}, "notes_on_the_results": {"notes": ["As the Fermi level rises through the gap, the defect's charge goes from +1 to −1. (+1/−1) lies 3.39 eV above the valence-band top and 1.50 eV below the conduction-band bottom. It takes more than one electron at once (negative U), and there the charge 0 lies 0.52 eV higher.", "Counting from the valence-band top, the study from r²SCAN's energies, in HSE06's gap of 3.6 eV, has (+1/0) at 2.01 eV; (0/−1) unsettled at 2.93 eV. That puts (+1/0) 1.60 eV below HSE06's conduction-band bottom. That study's energy at a charge of 0 isn't plain r²SCAN's, whose self-interaction tends to spread a carrier. The trapped electron's energy is taken from its orbital, as calculated in the same structure without that carrier.", "At a charge of +1, it has 1 S at 1.37 Å. At a charge of −1, it has 1 Na at 2.04 Å and 3 K at 2.38 to 2.42 Å.", "With self-interaction taken out, the study in r²SCAN traps an electron 1.60 eV from the conduction-band bottom, at a charge of 0. Methods can differ by half an eV or more on such a carrier, even on one structure."], "on_the_method": {"known_error": "This sort of defect wasn't checked systematically, but donors' levels deeper than 0.1 eV were 0.4 eV from measured ones on average, and anion vacancies' 0.2 eV."}}, "run_times": {"this_property": ["Our DFT code, r²SCAN DFPT permittivity and Born charges with their ground state (12 atoms, 45 k-points, further k-points of its own for the field's response): 12 s on 16 vCPUs (AMD EPYC).", "Our DFT code, RPA@r²SCAN dielectric matrix at one q-point with its ground state (12 atoms, 2 k-points, 1,248 empty bands, 150 eV screening cutoff): 36 s on 16 vCPUs (Intel Xeon).", "Our DFT code, DD-RSH-CAM single point (12 atoms, 16 k-points): 50 s on 16 vCPUs (Intel Xeon).", "Our DFT code, r²SCAN single point (12 atoms, 45 k-points): 6 s on 4 vCPUs (Intel Xeon Platinum 8488C).", "Our DFT code, HSE06 single point (12 atoms, 16 k-points): 25 s on 16 vCPUs (Intel Xeon).", "Our DFT code, r²SCAN single point with band energies (12 atoms, 72 k-points, bands at 4 k-points): 12 s on 4 vCPUs (Intel Xeon).", "Our DFT code, r²SCAN DFPT Γ-point phonons, permittivity and Born charges with their ground state (12 atoms, 45 k-points, further k-points of its own for the field's response): 42 s on 4 vCPUs (AMD EPYC 9R45).", "pydefect, finite-size charge corrections, 16 runs: 2 to 4 s each on 4 vCPUs, summing to 41 s.", "Its runs, timed or not, include those on the perfect crystal, and the semilocal search for the defect's structures."]}}